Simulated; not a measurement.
{"formula": "Ni2Pt", "space_group": "C2/m", "property": "magnetocrystalline anisotropy and orbital moments", "method": {"name": "r²SCAN with spin–orbit coupling, in the projected form, by second variation, summed by tetrahedra, without the spins' canting", "program": "dft", "known_error": "On 20 ferromagnetic metals in our tests, given their measured structures and orders, it had the measured easy direction for 16 and the anisotropy constant within a factor of two for 10, but another order can reverse its sign. r²SCAN has no unique form for spins that can tilt. On 60 random magnets with small cells, in the DFT code but with smearing, older PAW data and coarser k-meshes, the spin–orbit part in its multicollinear form, which we trust less, differed from the projected form's by a median of 21%, and had the other sign for 6."}, "notes": ["The anisotropy field is 2K/M, the magnetic hardness is √(K/μ₀M²), and the bound on the energy product is for a coercivity as large as that field.", "With so heavy an element, second variation can be a third off a self-consistent result.", "The anisotropy is for 0 K, and includes the dipolar energy. We haven't tested the orbital moments against measurements.", "An element's sites are numbered as they come in the structure.", "The remaining notes are on the crystal's structure and ground state.", "r²SCAN can give a metal moments that are too large, or that the real one lacks, and can choose the wrong order."], "values": {"anisotropy_constant_MJ_per_m3": 4.13, "anisotropy_energy_meV_per_magnetic_atom": 0.48, "easy_axis": "[0.02 0 1]", "hard_axis": "b", "direction_is_clear_of_the_k_point_error": true, "anisotropy_field_T": 16, "magnetic_hardness_parameter": 3.57, "bound_on_the_energy_product_kJ_per_m3": 81, "spin_magnetisation_T": 0.64, "orbital_moments_μB": {"spins along [0.02 0 1]": {"Ni1": 0.033, "Ni2": 0.051, "Pt": 0.081}, "spins along [1 0 0.47]": {"Ni1": 0.049, "Ni2": 0.035, "Pt": 0.08}}}, "structure": {"cell": {"a": 11.131, "b": 2.654, "c": 5.192, "beta": 104.52}, "sites": [["Ni", "4i", -0.0014, 0, 0.2329], ["Ni", "4i", 0.3389, 0, 0.9175], ["Pt", "4i", 0.3387, 0, 0.4083]], "relaxed_in": "r²SCAN", "starting_structure": "a calculated one from the Alexandria database"}, "ground_state": {"method": "r²SCAN", "program": "dft", "energy_above_hull_meV_per_atom": 38, "magnetic_order": "ferromagnetic"}, "notes_on_the_results": {"notes": ["Spin–orbit coupling is added to the collinear state by second variation. In r²SCAN the spin moments within atomic spheres are Ni1 0.93, Ni2 0.94, Pt 0.33 μB. The magnetic atoms are taken to be those of Ni1 and Ni2.", "The easiest direction is [0.02 0 1]. Spins along [1 0 0.47] cost 0.48 meV per magnetic atom more, and along b, the hardest, 0.63. The barrier between the first two is K = 4.13 MJ/m³, to within about 0.29 from the k-points and how they are summed.", "In meV per magnetic atom, the energy along [1 0 0.47] less that along [0.02 0 1] is made of +0.49 from spin–orbit coupling in second variation with smearing, −0.01 from removing the smearing and +0.00 from the dipolar fields between the atoms (without a sample's shape). Half the change in each element's spin–orbit energy is Ni −0.07, Pt +0.49. That splits what two elements cause together equally between them, and would add up to the first part if second order were exact.", "Orbital moments are means over a site's atoms, projected on orthogonalised (Löwdin) atomic orbitals, in second variation, and positive where parallel to the atom's spin.", "The dipolar part is summed over the spin density of the run without spin–orbit coupling. It leaves out each atom's field on itself, taking an atom to be all the points that lie nearest to it.", "In its projected form, r²SCAN sees the spin density only along the direction that is being tested, so a tilt of the spins away from that direction has no exchange field. Symmetry lets the spins cant when they lie along some of these directions. The projected form leaves out the energy of that canting, which can exceed the whole anisotropy, and reverse its sign.", "The finest k-mesh has 14,175 points. The directions' energies are summed on it by tetrahedra, which have no smearing but converge more slowly with the k-mesh. The density, the spin and orbital moments and the elements' shares have a Gaussian smearing of 0.1 eV. The PAW data and the cutoff, of 627 eV, are the defaults of the DFT code.", "The remaining notes are on the crystal's structure and ground state.", "Another structure of this formula, one from Alexandria in space group Cmcm, lies 31 meV per atom below the crystal."]}, "run_times": {"this_property": ["r²SCAN single point (6 atoms, 525 k-points, spin-polarised): 53 s on 4 vCPUs (Intel Xeon).", "NumPy and SciPy, dipolar sum over the spin density: 3 s on 4 vCPUs (Intel Xeon).", "r²SCAN single point with force-theorem magnetic anisotropy, continued from the converged state, 2 runs (6 atoms, 525 k-points, spin-polarised): 7.5 min (4,200-point k-mesh for the non-self-consistent bands) and 17 min (14,175-point k-mesh for the non-self-consistent bands) on 4 vCPUs (Intel Xeon).", "Together these used 1.7 vCPU-hours."]}}